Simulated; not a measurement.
{"formula": "RhGe", "space_group": "Pnma", "property": "relaxed structure and ground state", "method": {"name": "revPBE", "program": "dft", "in_general": "The crystal is relaxed with density functional theory in a plane-wave PAW code, using revPBE, a GGA functional, with spin. DFT starts from a learned potential's guess (PET-MAD or PET-OMat) where that lies near the starting structure, and from the starting structure too where the guess goes far. A few collinear magnetic orders are tried wherever a moment survives, and the relaxation keeps the starting symmetry unless such an order lowers it. All this is at 0 K, for perfectly ordered crystals, without zero-point energy, spin–orbit coupling, a Hubbard U or long-range dispersion forces."}, "values": {"volume_Å3_per_atom": 15.7, "density_g_per_cm3": 9.28, "formation_energy_eV_per_atom": -0.524, "band_gap_eV": 0.0, "magnetic_order": "none"}, "structure": {"cell": {"a": 5.734, "b": 3.364, "c": 6.51}, "sites": [["Rh", "4c", 0.0046, 0.25, 0.2036], ["Ge", "4c", 0.1931, 0.25, 0.5657]], "relaxed_in": "revPBE", "starting_structure": "a measured one from the Crystallography Open Database", "before_relaxation": {"space_group": "Pnma", "cell": {"a": 5.7, "b": 3.25, "c": 6.48}, "sites": [["Rh", "4c", 0.007, 0.25, 0.202], ["Ge", "4c", 0.191, 0.25, 0.564]]}}, "measured": ["Measured at an unlisted temperature: a = 5.700 Å, b = 3.250 Å and c = 6.480 Å (Wyckoff, Crystal Structures, volume 1, 1963; COD 9008941). The relaxed volume is 4.6% larger. In the measured cell, the relaxed fractional coordinates put every atom within 0.02 Å of its measured place."], "notes_on_the_results": {"notes": ["Relaxed RhGe: space group Pnma, 8 atoms in the primitive cell, 15.70 Å³ per atom, 9.28 g/cm³", "Neighbours: Rh has 6 Ge at 2.50 to 2.59 Å and 4 Rh (2 at 2.93 and 2 at 3.14 Å). Ge has 6 Rh at 2.50 to 2.59 Å and 2 Ge at 2.91 Å.", "Formation energy: −0.524 eV per atom, from fcc Rh (space group Fm-3m) and Ge (space group Fd-3m).", "Magnetism: no moments. No lower state came from starting with parallel spins.", "Band gap (revPBE): none, so it is a metal. The density of states at the Fermi level, averaged over about 0.1 eV, is 0.50 per eV per atom."]}, "run_times": {"this_calculation": ["revPBE single point, 5 runs (8 atoms): from 8 s (270 k-points, light settings) to 20 s (720 k-points) on 4 vCPUs (Intel Xeon), summing to 68 s.", "revPBE relaxation (8 atoms, 320 k-points, 7 steps): 34 s on 4 vCPUs (Intel Xeon).", "revPBE single point with band energies (8 atoms, 360 k-points, bands at 292 k-points): 27 s on 4 vCPUs (Intel Xeon).", "Together these used 8.6 vCPU-minutes."]}}